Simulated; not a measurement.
{"formula": "SrPtGa2", "space_group": "Cmcm", "property": "orbital make-up of the electronic states", "method": {"name": "r²SCAN, with Löwdin's projections of the states", "program": "our DFT code", "known_error": "In our tests on 61 crystals, our DFT code and VASP agreed within 0.05 eV on a centre and 1 point on a share nine times in ten, but another choice of orbitals often changes a share by 10 to 60% of itself, and typically moves a centre by 0.1 eV, or by 0.3 for an early metal's d and 0.7 for a metal's p."}, "notes": ["Our DFT code projects the states on free atoms' orbitals, made orthogonal by Löwdin's method, and our own script averages over energy, so counts and shares are approximate.", "A shell's centre is the mean energy of the middle 80% of its filled states, over all its element's atoms, and its marks are the means around their 10% and 90% points. Its count includes its share of the bonds, so a formally empty shell has one too.", "Energies are from the Fermi level, and states are counted down to −12 eV, or −17 for Ga 4s and Ga 4p. A shell may have gaps between its marks, so its centre is a mean and needn't be a level. Weight in a distant band can pull a mark far out, and the centre too.", "Densities of states are of both spins, and are converged to about 5%, except beside narrow peaks and in dips. Those at the Fermi level are averaged over about 0.1 eV, so beside a steep edge they take in its tail.", "The rest of the states lies in shells that aren't named, such as most elements' outer s, or in no orbital, as between the atoms. Most metals' empty p shells aren't projected on, so their neighbours' counts and shares take in part of that weight.", "The empty d shell of Sr is projected on for the shares, and not for the counts.", "The d shell of Sr is wide enough to take in part of the neighbours' states, so its weight at the Fermi level can be too high.", "These states are calculated without spin–orbit coupling, which would split Pt 5d."], "values": {"filled_shells": {"Pt 5d": {"electrons_per_atom": 9.0, "centre_eV": -3.7, "lower_mark_eV": -5.3, "upper_mark_eV": -2.2}, "Ga 4s": {"electrons_per_atom": 1.3, "centre_eV": -6.31, "lower_mark_eV": -9.2, "upper_mark_eV": -1.6}, "Ga 4p": {"electrons_per_atom": 2.3, "centre_eV": -2.93, "lower_mark_eV": -7.1, "upper_mark_eV": -0.4}}, "states_at_the_fermi_level_per_eV_per_atom": 0.43, "mean_states_per_eV_per_atom_in_ranges_from_the_fermi_level": {"−1.5 to 0 eV": 0.45, "−0.3 to 0 eV": 0.42, "0 to 0.3 eV": 0.41, "0 to 1.5 eV": 0.34}, "shares_at_the_fermi_level_percent": {"Ga 4p": 51, "Sr 4d": 23, "Pt 5d": 13, "Ga 4s": 6, "the rest": 7}, "states_at_the_fermi_level_per_eV_per_atom_of_its_element": {"Sr 4d": 0.39, "Pt 5d": 0.22, "Ga 4s": 0.05, "Ga 4p": 0.44}}, "structure": {"cell": {"a": 4.201, "b": 11.272, "c": 7.323}, "sites": [["Sr", "4c", 0, 0.0549, 0.25], ["Pt", "4c", 0, 0.7809, 0.25], ["Ga", "8f", 0, 0.3313, 0.0575]], "relaxed_in": "r²SCAN", "starting_structure": "a calculated one from the Alexandria database"}, "ground_state": {"method": "r²SCAN", "program": "our DFT code", "energy_above_hull_meV_per_atom": 25, "magnetic_order": "none"}, "notes_on_the_results": {"notes": ["Within 1.5 eV of the Fermi level the density of states, per eV and atom and averaged over about 0.1 eV, is highest (0.55) at −1.00 eV. It stays above half of that from −2.33 to +1.28 eV, which reaches beyond those 1.5 eV. Within 1.5 eV of the Fermi level it is lowest (0.26) at +1.40 eV.", "The remaining notes are on the crystal's structure and ground state.", "The crystal lies 25 meV per atom above another structure of this formula, one built by analogy with a form of SrNiGe₂, in space group Cmcm too but with its atoms arranged differently."]}, "run_times": {"this_property": ["Our DFT code, r²SCAN single point with density of states, 2 runs (8 atoms, 405 k-points, 2,601-point k-mesh for the density of states): 24 to 25 s each on 16 vCPUs (AMD EPYC).", "Of these, the runs added for the analysis of the shells (methods run: r²SCAN) used 6.7 vCPU-minutes.", "Of these, the runs added for the analysis of the Fermi level (methods run: r²SCAN) used 6.4 vCPU-minutes.", "A calculation may also rest on runs that weren't added for it."]}}